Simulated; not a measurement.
{"material": "amorphous Sc₀.₇In₀.₃O₁.₅ on GaN", "family": "amorphous insulators on GaN and silicon carbide", "design": {"channel": "GaN", "host": "Sc", "guest": "In", "share": 0.3, "nitrogen": 0}, "what": "one periodic stack of amorphous Sc₀.₇In₀.₃O₁.₅ and GaN(0001), with two interfaces", "formula": "Ga120In14Sc32H18N120O78", "method": "Quenched from the melt with the learned potential PET-MAD, and partly relaxed in r²SCAN with the channel's inner planes held. The barriers use this stack's line-up, HSE06 edges for the channel, and dielectric-dependent PBE0 edges for the vibrating glass. The channel is two mirrored halves, whose backs are capped with hydrogen and face each other across a gap.", "check_against_measurements": {"summary": "Barriers for holes were compared with 18 photoemission values from three groups, mostly of simple oxides on GaN. A change of insulator within one group's values was 0.63 eV off, against 1.03 eV for predicting no change, but among the metal oxides alone it was hardly better than predicting no change. Barriers for electrons failed the same check (1.6 eV off, no better than no change), and oxynitrides, the interface's own dipole and the other properties are unchecked.", "properties": {"barrier for holes": {"bar": "missed, with an error in a change of 0.63 eV, where 0.5 was allowed and predicting no change gives 1.03", "least_change_taken_as_resolved": "0.65 eV"}}, "failed": {"barrier for electrons": "an error in a change of 1.63 eV, against a bar of 0.50 and 1.60 for predicting no change"}}, "known_limit": "Against 12 measured cases on GaN and SiC, ten of this method's conduction edges were within about 0.8 eV, as often high as low. MgO's was about 3 eV too low, and that of an oxide of Al and Ti 1.5 eV too high. So a change in the barrier for electrons between insulators was no better than predicting none.", "caveats": ["By our own rule, a cell is partly crystallised if its cations' strongest Bragg peak is over half a perfect crystal's. Glassy ones have 0.15 to 0.4 of it, and some lie between.", "The hybrid's gaps of these glasses can miss those of real films by about 2 eV either way. Silica's is 9.9 eV against a measured 8.9 (Afanas'ev and Stesmans, 2000), and MgO's barriers on GaN are 2.3 eV for holes and 0.1 for electrons, against a measured 1.2 and 2.8 (Supardan and colleagues, 2019)."], "quench_ps": 13.8, "partly_crystallised": false, "strongest_bragg_peak_of_the_cations": 0.267, "barriers_ev": {"electrons": 0.12, "holes": 1.305}, "r2scan_gap_at_one_k_point_ev": 2.163, "largest_force_left_ev_angstrom": 0.074, "structure_from_learned_potential": {"lattice_angstrom": [[9.567, 5.524, 0.0], [-9.567, 5.524, 0.0], [0.0, 0.0, 47.02]], "sites_fractional": [["Ga", 0.9987, 0.4989, 0.5961], ["Ga", 0.1678, 0.8366, 0.5958], ["Ga", 0.0012, 0.0015, 0.5951], ["Ga", 0.1668, 0.3341, 0.5974], ["Ga", 0.3374, 0.6671, 0.5958], ["Ga", 0.3333, 0.1674, 0.5974], ["Ga", 0.4994, 0.5019, 0.5973], ["Ga", 0.6655, 0.8348, 0.5969], ["Ga", 0.5011, 0.0029, 0.5993], ["Ga", 0.6644, 0.3311, 0.5963], ["Ga", 0.8327, 0.667, 0.5949], ["Ga", 0.8323, 0.167, 0.5985], ["N", 0.1673, 0.6673, 0.5835], ["N", 0.336, 0.0024, 0.5835], ["N", 0.168, 0.1675, 0.5828], ["N", 0.3317, 0.4988, 0.5825], ["N", 0.5011, 0.8376, 0.5834], ["N", 0.4991, 0.3343, 0.5835], ["N", 0.6654, 0.668, 0.5829], ["N", 0.8331, 0.0007, 0.5832], ["N", 0.6674, 0.1662, 0.5833], ["N", 0.8321, 0.4989, 0.5827], ["N", 0.0006, 0.8341, 0.5824], ["N", 0.9989, 0.3327, 0.5837], ["Ga", 0.1668, 0.6666, 0.5417], ["Ga", 0.3346, 0.0009, 0.542], ["Ga", 0.1675, 0.1672, 0.5415], ["Ga", 0.333, 0.4995, 0.5415], ["Ga", 0.5005, 0.8347, 0.5419], ["Ga", 0.4997, 0.3335, 0.5419], ["Ga", 0.6659, 0.6668, 0.5415], ["Ga", 0.8329, 0.0002, 0.5417], ["Ga", 0.6668, 0.1661, 0.542], ["Ga", 0.8331, 0.4994, 0.5413], ["Ga", 0.0003, 0.8336, 0.5411], ["Ga", 0.9997, 0.3327, 0.542], ["N", 0.0, 0.5, 0.5279], ["N", 0.1667, 0.8333, 0.5279], ["N", 0.0, 0.0, 0.5279], ["N", 0.1667, 0.3333, 0.5279], ["N", 0.3333, 0.6667, 0.5279], ["N", 0.3333, 0.1667, 0.5279], ["N", 0.5, 0.5, 0.5279], ["N", 0.6667, 0.8333, 0.5279], ["N", 0.5, 0.0, 0.5279], ["N", 0.6667, 0.3333, 0.5279], ["N", 0.8333, 0.6667, 0.5279], ["N", 0.8333, 0.1667, 0.5279], ["Ga", 0.0, 0.5, 0.4862], ["Ga", 0.1667, 0.8333, 0.4862], ["Ga", 0.0, 0.0, 0.4862], ["Ga", 0.1667, 0.3333, 0.4862], ["Ga", 0.3333, 0.6667, 0.4862], ["Ga", 0.3333, 0.1667, 0.4862], ["Ga", 0.5, 0.5, 0.4862], ["Ga", 0.6667, 0.8333, 0.4862], ["Ga", 0.5, 0.0, 0.4862], ["Ga", 0.6667, 0.3333, 0.4862], ["Ga", 0.8333, 0.6667, 0.4862], ["Ga", 0.8333, 0.1667, 0.4862], ["N", 0.1667, 0.6667, 0.4726], ["N", 0.3333, 1.0, 0.4726], ["N", 0.1667, 0.1667, 0.4726], ["N", 0.3333, 0.5, 0.4726], ["N", 0.5, 0.8333, 0.4726], ["N", 0.5, 0.3333, 0.4726], ["N", 0.6667, 0.6667, 0.4726], ["N", 0.8333, 1.0, 0.4726], ["N", 0.6667, 0.1667, 0.4726], ["N", 0.8333, 0.5, 0.4726], ["N", 0.0, 0.8333, 0.4726], ["N", 1.0, 0.3333, 0.4726], ["Ga", 0.1667, 0.6667, 0.431], ["Ga", 0.3333, 1.0, 0.431], ["Ga", 0.1667, 0.1667, 0.431], ["Ga", 0.3333, 0.5, 0.431], ["Ga", 0.5, 0.8333, 0.431], ["Ga", 0.5, 0.3333, 0.431], ["Ga", 0.6667, 0.6667, 0.431], ["Ga", 0.8333, 1.0, 0.431], ["Ga", 0.6667, 0.1667, 0.431], ["Ga", 0.8333, 0.5, 0.431], ["Ga", 0.0, 0.8333, 0.431], ["Ga", 1.0, 0.3333, 0.431], ["N", 0.0, 0.5, 0.4174], ["N", 0.1667, 0.8333, 0.4174], ["N", 0.0, 0.0, 0.4174], ["N", 0.1667, 0.3333, 0.4174], ["N", 0.3333, 0.6667, 0.4174], ["N", 0.3333, 0.1667, 0.4174], ["N", 0.5, 0.5, 0.4174], ["N", 0.6667, 0.8333, 0.4174], ["N", 0.5, 0.0, 0.4174], ["N", 0.6667, 0.3333, 0.4174], ["N", 0.8333, 0.6667, 0.4174], ["N", 0.8333, 0.1667, 0.4174], ["Ga", 0.0, 0.5, 0.3758], ["Ga", 0.1667, 0.8333, 0.3758], ["Ga", 0.0, 0.0, 0.3758], ["Ga", 0.1667, 0.3333, 0.3758], ["Ga", 0.3333, 0.6667, 0.3758], ["Ga", 0.3333, 0.1667, 0.3758], ["Ga", 0.5, 0.5, 0.3758], ["Ga", 0.6667, 0.8333, 0.3758], ["Ga", 0.5, 0.0, 0.3758], ["Ga", 0.6667, 0.3333, 0.3758], ["Ga", 0.8333, 0.6667, 0.3758], ["Ga", 0.8333, 0.1667, 0.3758], ["N", 0.1667, 0.6667, 0.3622], ["N", 0.3333, 1.0, 0.3622], ["N", 0.1667, 0.1667, 0.3622], ["N", 0.3333, 0.5, 0.3622], ["N", 0.5, 0.8333, 0.3622], ["N", 0.5, 0.3333, 0.3622], ["N", 0.6667, 0.6667, 0.3622], ["N", 0.8333, 1.0, 0.3622], ["N", 0.6667, 0.1667, 0.3622], ["N", 0.8333, 0.5, 0.3622], ["N", 0.0, 0.8333, 0.3622], ["N", 1.0, 0.3333, 0.3622], ["H", 0.3333, 1.0, 0.3405], ["H", 0.1667, 0.1667, 0.3405], ["H", 0.3333, 0.5, 0.3405], ["H", 0.5, 0.8333, 0.3405], ["H", 0.6667, 0.6667, 0.3405], ["H", 0.6667, 0.1667, 0.3405], ["H", 0.8333, 0.5, 0.3405], ["H", 0.0, 0.8333, 0.3405], ["H", 1.0, 0.3333, 0.3405], ["Ga", 0.9981, 0.4996, 0.9994], ["Ga", 0.1671, 0.8326, 0.0002], ["Ga", 0.9979, 0.9985, 0.9994], ["Ga", 0.1674, 0.3325, 0.999], ["Ga", 0.3315, 0.6642, 0.0026], ["Ga", 0.3315, 0.1623, 0.9987], ["Ga", 0.4958, 0.4958, 0.9992], ["Ga", 0.6612, 0.8314, 0.0015], ["Ga", 0.501, 0.0001, 0.0005], ["Ga", 0.6618, 0.3279, 0.001], ["Ga", 0.8312, 0.6683, 0.9991], ["Ga", 0.8341, 0.1675, 0.0002], ["N", 0.1633, 0.6646, 0.0141], ["N", 0.3331, 0.9988, 0.0138], ["N", 0.1652, 0.1638, 0.013], ["N", 0.3315, 0.4967, 0.0142], ["N", 0.4969, 0.833, 0.0146], ["N", 0.4963, 0.3305, 0.0132], ["N", 0.6634, 0.6632, 0.0134], ["N", 0.8309, 0.9986, 0.0137], ["N", 0.6676, 0.1655, 0.0145], ["N", 0.8304, 0.5, 0.0126], ["N", 0.9991, 0.8324, 0.0128], ["N", 0.0013, 0.3351, 0.0131], ["Ga", 0.1658, 0.6663, 0.0554], ["Ga", 0.3335, 0.0003, 0.0551], ["Ga", 0.1668, 0.1663, 0.0546], ["Ga", 0.3331, 0.4988, 0.0554], ["Ga", 0.4999, 0.8338, 0.0558], ["Ga", 0.4991, 0.3329, 0.0549], ["Ga", 0.6662, 0.6656, 0.055], ["Ga", 0.8334, 0.0002, 0.0551], ["Ga", 0.6671, 0.1664, 0.0555], ["Ga", 0.8333, 0.5003, 0.0547], ["Ga", 0.9999, 0.8333, 0.0548], ["Ga", 0.0007, 0.3339, 0.0548], ["N", 0.0, 0.5, 0.0688], ["N", 0.1667, 0.8333, 0.0688], ["N", 0.0, 0.0, 0.0688], ["N", 0.1667, 0.3333, 0.0688], ["N", 0.3333, 0.6667, 0.0688], ["N", 0.3333, 0.1667, 0.0688], ["N", 0.5, 0.5, 0.0688], ["N", 0.6667, 0.8333, 0.0688], ["N", 0.5, 0.0, 0.0688], ["N", 0.6667, 0.3333, 0.0688], ["N", 0.8333, 0.6667, 0.0688], ["N", 0.8333, 0.1667, 0.0688], ["Ga", 0.0, 0.5, 0.1105], ["Ga", 0.1667, 0.8333, 0.1105], ["Ga", 0.0, 0.0, 0.1105], ["Ga", 0.1667, 0.3333, 0.1105], ["Ga", 0.3333, 0.6667, 0.1105], ["Ga", 0.3333, 0.1667, 0.1105], ["Ga", 0.5, 0.5, 0.1105], ["Ga", 0.6667, 0.8333, 0.1105], ["Ga", 0.5, 0.0, 0.1105], ["Ga", 0.6667, 0.3333, 0.1105], ["Ga", 0.8333, 0.6667, 0.1105], ["Ga", 0.8333, 0.1667, 0.1105], ["N", 0.1667, 0.6667, 0.1241], ["N", 0.3333, 1.0, 0.1241], ["N", 0.1667, 0.1667, 0.1241], ["N", 0.3333, 0.5, 0.1241], ["N", 0.5, 0.8333, 0.1241], ["N", 0.5, 0.3333, 0.1241], ["N", 0.6667, 0.6667, 0.1241], ["N", 0.8333, 1.0, 0.1241], ["N", 0.6667, 0.1667, 0.1241], ["N", 0.8333, 0.5, 0.1241], ["N", 0.0, 0.8333, 0.1241], ["N", 1.0, 0.3333, 0.1241], ["Ga", 0.1667, 0.6667, 0.1657], ["Ga", 0.3333, 1.0, 0.1657], ["Ga", 0.1667, 0.1667, 0.1657], ["Ga", 0.3333, 0.5, 0.1657], ["Ga", 0.5, 0.8333, 0.1657], ["Ga", 0.5, 0.3333, 0.1657], ["Ga", 0.6667, 0.6667, 0.1657], ["Ga", 0.8333, 1.0, 0.1657], ["Ga", 0.6667, 0.1667, 0.1657], ["Ga", 0.8333, 0.5, 0.1657], ["Ga", 0.0, 0.8333, 0.1657], ["Ga", 1.0, 0.3333, 0.1657], ["N", 0.0, 0.5, 0.1793], ["N", 0.1667, 0.8333, 0.1793], ["N", 0.0, 0.0, 0.1793], ["N", 0.1667, 0.3333, 0.1793], ["N", 0.3333, 0.6667, 0.1793], ["N", 0.3333, 0.1667, 0.1793], ["N", 0.5, 0.5, 0.1793], ["N", 0.6667, 0.8333, 0.1793], ["N", 0.5, 0.0, 0.1793], ["N", 0.6667, 0.3333, 0.1793], ["N", 0.8333, 0.6667, 0.1793], ["N", 0.8333, 0.1667, 0.1793], ["Ga", 0.0, 0.5, 0.2209], ["Ga", 0.1667, 0.8333, 0.2209], ["Ga", 0.0, 0.0, 0.2209], ["Ga", 0.1667, 0.3333, 0.2209], ["Ga", 0.3333, 0.6667, 0.2209], ["Ga", 0.3333, 0.1667, 0.2209], ["Ga", 0.5, 0.5, 0.2209], ["Ga", 0.6667, 0.8333, 0.2209], ["Ga", 0.5, 0.0, 0.2209], ["Ga", 0.6667, 0.3333, 0.2209], ["Ga", 0.8333, 0.6667, 0.2209], ["Ga", 0.8333, 0.1667, 0.2209], ["N", 0.1667, 0.6667, 0.2346], ["N", 0.3333, 1.0, 0.2346], ["N", 0.1667, 0.1667, 0.2346], ["N", 0.3333, 0.5, 0.2346], ["N", 0.5, 0.8333, 0.2346], ["N", 0.5, 0.3333, 0.2346], ["N", 0.6667, 0.6667, 0.2346], ["N", 0.8333, 1.0, 0.2346], ["N", 0.6667, 0.1667, 0.2346], ["N", 0.8333, 0.5, 0.2346], ["N", 0.0, 0.8333, 0.2346], ["N", 1.0, 0.3333, 0.2346], ["H", 0.3333, 1.0, 0.2563], ["H", 0.1667, 0.1667, 0.2563], ["H", 0.3333, 0.5, 0.2563], ["H", 0.5, 0.8333, 0.2563], ["H", 0.6667, 0.6667, 0.2563], ["H", 0.6667, 0.1667, 0.2563], ["H", 0.8333, 0.5, 0.2563], ["H", 0.0, 0.8333, 0.2563], ["H", 1.0, 0.3333, 0.2563], ["In", 0.3216, 0.3007, 0.935], ["In", 0.37, 0.8816, 0.7035], ["O", 0.5516, 0.4842, 0.7896], ["O", 0.7972, 0.2031, 0.8533], ["O", 0.4566, 0.2208, 0.8074], ["O", 0.8361, 0.9941, 0.6826], ["O", 0.683, 0.6423, 0.8473], ["Sc", 0.2566, 0.686, 0.7734], ["O", 0.5176, 0.0208, 0.9614], ["O", 0.2453, 0.8487, 0.8017], ["Sc", 0.829, 0.3871, 0.8684], ["Sc", 0.9956, 0.1553, 0.939], ["O", 0.7909, 0.3652, 0.9096], ["O", 0.1626, 0.3123, 0.9601], ["O", 0.1975, 0.5506, 0.7406], ["O", 0.7353, 0.9008, 0.7489], ["O", 0.7525, 0.8263, 0.8035], ["O", 0.327, 0.6544, 0.9633], ["O", 0.6702, 0.3349, 0.6356], ["Sc", 0.5335, 0.4237, 0.8279], ["O", 0.3091, 0.0761, 0.7542], ["In", 0.1346, 0.8976, 0.7697], ["O", 0.3088, 0.8024, 0.9126], ["O", 0.9397, 0.6758, 0.8114], ["O", 0.3837, 0.8493, 0.7458], ["O", 0.1378, 0.182, 0.9085], ["Sc", 0.1425, 0.041, 0.8819], ["O", 0.0914, 0.5496, 0.7998], ["O", 0.945, 0.0015, 0.8561], ["Sc", 0.6685, 0.0039, 0.6637], ["Sc", 0.4745, 0.6445, 0.9397], ["O", 0.4797, 0.5079, 0.6357], ["O", 0.9975, 0.5146, 0.6361], ["O", 0.3017, 0.0536, 0.9022], ["O", 0.6399, 0.0838, 0.7907], ["O", 0.4227, 0.5184, 0.8447], ["In", 0.4306, 0.8843, 0.8766], ["O", 0.6656, 0.3168, 0.9618], ["O", 0.8438, 0.1784, 0.9608], ["O", 0.6054, 0.8714, 0.8599], ["Sc", 0.3485, 0.9861, 0.938], ["O", 0.0188, 0.9772, 0.7433], ["O", 0.342, 0.6727, 0.635], ["O", 0.8318, 0.6648, 0.6342], ["O", 0.0021, 0.9946, 0.6351], ["Sc", 0.6839, 0.1677, 0.9391], ["O", 0.3298, 0.1637, 0.6373], ["O", 0.8976, 0.4122, 0.7467], ["Sc", 0.0859, 0.1514, 0.8285], ["O", 0.8034, 0.3735, 0.8093], ["O", 0.7905, 0.6744, 0.7407], ["O", 0.5217, 0.0258, 0.6383], ["Sc", 0.8232, 0.4998, 0.6534], ["O", 0.3516, 0.5451, 0.9032], ["O", 0.332, 0.1465, 0.9595], ["Sc", 0.4396, 0.2837, 0.7656], ["O", 0.969, 0.9881, 0.9602], ["Sc", 0.1787, 0.6737, 0.6505], ["In", 0.506, 0.1826, 0.6629], ["In", 0.8921, 0.8052, 0.8338], ["O", 0.5086, 0.5692, 0.7341], ["O", 0.1596, 0.3109, 0.6361], ["In", 0.5703, 0.92, 0.7656], ["O", 0.6627, 0.8327, 0.6367], ["O", 0.0676, 0.9882, 0.8022], ["O", 0.4685, 0.7244, 0.7887], ["Sc", 0.2072, 0.1111, 0.7218], ["Sc", 0.9065, 0.5351, 0.7813], ["O", 0.1769, 0.7, 0.6915], ["Sc", 0.1591, 0.9824, 0.6612], ["Sc", 0.1179, 0.698, 0.8337], ["O", 0.6495, 0.699, 0.9133], ["O", 0.8251, 0.6761, 0.9585], ["Sc", 0.9025, 0.991, 0.7774], ["O", 0.6364, 0.8077, 0.9626], ["O", 0.9875, 0.8607, 0.6856], ["Sc", 0.6355, 0.5188, 0.7112], ["In", 0.8118, 0.498, 0.9426], ["O", 0.5062, 0.8347, 0.6841], ["Sc", 0.6261, 0.189, 0.8209], ["In", 0.7302, 0.2976, 0.7207], ["Sc", 0.0395, 0.5752, 0.7218], ["O", 0.3382, 0.498, 0.6839], ["O", 0.3139, 0.0277, 0.6914], ["In", 0.5416, 0.5529, 0.8837], ["O", 0.2821, 0.2922, 0.7419], ["O", 0.0001, 0.5243, 0.9594], ["In", 0.2354, 0.5136, 0.8655], ["O", 0.6889, 0.6925, 0.6858], ["O", 0.4532, 0.0474, 0.8489], ["Sc", 0.7875, 0.0302, 0.8727], ["O", 0.1728, 0.8396, 0.6355], ["O", 0.0299, 0.5234, 0.861], ["O", 0.4805, 0.363, 0.9035], ["O", 0.1167, 0.334, 0.8426], ["Sc", 0.3123, 0.4727, 0.7252], ["O", 0.6347, 0.3493, 0.8544], ["O", 0.6321, 0.1355, 0.6931], ["Sc", 0.3376, 0.3442, 0.6599], ["Sc", 0.847, 0.8498, 0.7159], ["Sc", 0.492, 0.6671, 0.6621], ["In", 0.9703, 0.341, 0.8159], ["Sc", 0.2901, 0.0247, 0.8255], ["O", 0.8277, 0.0159, 0.9129], ["Sc", 0.7923, 0.8373, 0.9388], ["O", 0.9667, 0.1696, 0.7965], ["O", 0.3156, 0.7142, 0.848], ["O", 0.1143, 0.8682, 0.8532], ["Sc", 0.9993, 0.1513, 0.6579], ["Sc", 0.5494, 0.7259, 0.8291], ["O", 0.8342, 0.4891, 0.6957], ["In", 0.4934, 0.2009, 0.884], ["O", 0.2509, 0.1591, 0.849], ["O", 0.4699, 0.4853, 0.9598], ["O", 0.0732, 0.6993, 0.7548], ["O", 0.5613, 0.0735, 0.9042], ["In", 0.6385, 0.6754, 0.7682], ["O", 0.5997, 0.3525, 0.7404], ["O", 0.1651, 0.1673, 0.6829], ["O", 0.8365, 0.1519, 0.6376], ["Sc", 0.1862, 0.6688, 0.9418], ["O", 0.5069, 0.3543, 0.6838], ["O", 0.1917, 0.8312, 0.961], ["Sc", 0.8282, 0.8198, 0.6562]]}, "structure_after_r2scan": {"lattice_angstrom": [[9.567, 5.524, 0.0], [-9.567, 5.524, 0.0], [0.0, 0.0, 47.02]], "sites_fractional": [["Ga", 0.9996, 0.4993, 0.5962], ["Ga", 0.169, 0.837, 0.5958], ["Ga", 0.0023, 0.0017, 0.595], ["Ga", 0.1678, 0.3341, 0.5973], ["Ga", 0.3387, 0.6674, 0.5958], ["Ga", 0.3344, 0.1677, 0.5974], ["Ga", 0.5001, 0.5021, 0.5972], ["Ga", 0.6666, 0.8351, 0.5969], ["Ga", 0.5025, 0.0034, 0.5992], ["Ga", 0.6658, 0.3315, 0.5962], ["Ga", 0.8336, 0.6672, 0.5948], ["Ga", 0.8335, 0.167, 0.5983], ["N", 0.1684, 0.6677, 0.5836], ["N", 0.3371, 0.0028, 0.5835], ["N", 0.1691, 0.1678, 0.5828], ["N", 0.3327, 0.4993, 0.5826], ["N", 0.5023, 0.8379, 0.5834], ["N", 0.5003, 0.3347, 0.5835], ["N", 0.6664, 0.6684, 0.5829], ["N", 0.8342, 0.0009, 0.5832], ["N", 0.6686, 0.1667, 0.5834], ["N", 0.8334, 0.4994, 0.5827], ["N", 0.0017, 0.8344, 0.5824], ["N", 0.0, 0.3332, 0.5838], ["Ga", 0.167, 0.6667, 0.5417], ["Ga", 0.3349, 0.001, 0.5419], ["Ga", 0.1676, 0.1673, 0.5415], ["Ga", 0.333, 0.4995, 0.5415], ["Ga", 0.5006, 0.8348, 0.5419], ["Ga", 0.4998, 0.3336, 0.5419], ["Ga", 0.666, 0.6669, 0.5415], ["Ga", 0.8331, 0.0003, 0.5417], ["Ga", 0.6669, 0.1661, 0.542], ["Ga", 0.8332, 0.4995, 0.5413], ["Ga", 0.0004, 0.8337, 0.5411], ["Ga", 0.9999, 0.3328, 0.542], ["N", 0.0, 0.5, 0.5279], ["N", 0.1667, 0.8333, 0.5279], ["N", 0.0, 0.0, 0.5279], ["N", 0.1667, 0.3333, 0.5279], ["N", 0.3333, 0.6667, 0.5279], ["N", 0.3333, 0.1667, 0.5279], ["N", 0.5, 0.5, 0.5279], ["N", 0.6667, 0.8333, 0.5279], ["N", 0.5, 0.0, 0.5279], ["N", 0.6667, 0.3333, 0.5279], ["N", 0.8333, 0.6667, 0.5279], ["N", 0.8333, 0.1667, 0.5279], ["Ga", 0.0, 0.5, 0.4862], ["Ga", 0.1667, 0.8333, 0.4862], ["Ga", 0.0, 0.0, 0.4862], ["Ga", 0.1667, 0.3333, 0.4862], ["Ga", 0.3333, 0.6667, 0.4862], ["Ga", 0.3333, 0.1667, 0.4862], ["Ga", 0.5, 0.5, 0.4862], ["Ga", 0.6667, 0.8333, 0.4862], ["Ga", 0.5, 0.0, 0.4862], ["Ga", 0.6667, 0.3333, 0.4862], ["Ga", 0.8333, 0.6667, 0.4862], ["Ga", 0.8333, 0.1667, 0.4862], ["N", 0.1667, 0.6667, 0.4726], ["N", 0.3333, 1.0, 0.4726], ["N", 0.1667, 0.1667, 0.4726], ["N", 0.3333, 0.5, 0.4726], ["N", 0.5, 0.8333, 0.4726], ["N", 0.5, 0.3333, 0.4726], ["N", 0.6667, 0.6667, 0.4726], ["N", 0.8333, 1.0, 0.4726], ["N", 0.6667, 0.1667, 0.4726], ["N", 0.8333, 0.5, 0.4726], ["N", 0.0, 0.8333, 0.4726], ["N", 1.0, 0.3333, 0.4726], ["Ga", 0.1667, 0.6667, 0.431], ["Ga", 0.3333, 1.0, 0.431], ["Ga", 0.1667, 0.1667, 0.431], ["Ga", 0.3333, 0.5, 0.431], ["Ga", 0.5, 0.8333, 0.431], ["Ga", 0.5, 0.3333, 0.431], ["Ga", 0.6667, 0.6667, 0.431], ["Ga", 0.8333, 1.0, 0.431], ["Ga", 0.6667, 0.1667, 0.431], ["Ga", 0.8333, 0.5, 0.431], ["Ga", 0.0, 0.8333, 0.431], ["Ga", 1.0, 0.3333, 0.431], ["N", 0.0, 0.5, 0.4174], ["N", 0.1667, 0.8333, 0.4174], ["N", 0.0, 0.0, 0.4174], ["N", 0.1667, 0.3333, 0.4174], ["N", 0.3333, 0.6667, 0.4174], ["N", 0.3333, 0.1667, 0.4174], ["N", 0.5, 0.5, 0.4174], ["N", 0.6667, 0.8333, 0.4174], ["N", 0.5, 0.0, 0.4174], ["N", 0.6667, 0.3333, 0.4174], ["N", 0.8333, 0.6667, 0.4174], ["N", 0.8333, 0.1667, 0.4174], ["Ga", 0.0, 0.5, 0.3758], ["Ga", 0.1667, 0.8333, 0.3758], ["Ga", 0.0, 0.0, 0.3758], ["Ga", 0.1667, 0.3333, 0.3758], ["Ga", 0.3333, 0.6667, 0.3758], ["Ga", 0.3333, 0.1667, 0.3758], ["Ga", 0.5, 0.5, 0.3758], ["Ga", 0.6667, 0.8333, 0.3758], ["Ga", 0.5, 0.0, 0.3758], ["Ga", 0.6667, 0.3333, 0.3758], ["Ga", 0.8333, 0.6667, 0.3758], ["Ga", 0.8333, 0.1667, 0.3758], ["N", 0.1667, 0.6667, 0.3622], ["N", 0.3333, 1.0, 0.3622], ["N", 0.1667, 0.1667, 0.3622], ["N", 0.3333, 0.5, 0.3622], ["N", 0.5, 0.8333, 0.3622], ["N", 0.5, 0.3333, 0.3622], ["N", 0.6667, 0.6667, 0.3622], ["N", 0.8333, 1.0, 0.3622], ["N", 0.6667, 0.1667, 0.3622], ["N", 0.8333, 0.5, 0.3622], ["N", 0.0, 0.8333, 0.3622], ["N", 1.0, 0.3333, 0.3622], ["H", 0.3333, 1.0, 0.3405], ["H", 0.1667, 0.1667, 0.3405], ["H", 0.3333, 0.5, 0.3405], ["H", 0.5, 0.8333, 0.3405], ["H", 0.6667, 0.6667, 0.3405], ["H", 0.6667, 0.1667, 0.3405], ["H", 0.8333, 0.5, 0.3405], ["H", 0.0, 0.8333, 0.3405], ["H", 1.0, 0.3333, 0.3405], ["Ga", 0.9991, 0.5004, 0.9992], ["Ga", 0.1682, 0.8335, 0.0001], ["Ga", 0.9987, 0.9993, 0.9996], ["Ga", 0.168, 0.3331, 0.9991], ["Ga", 0.3326, 0.6646, 0.0025], ["Ga", 0.3321, 0.1634, 0.9985], ["Ga", 0.4967, 0.4968, 0.9992], ["Ga", 0.6626, 0.8324, 0.0013], ["Ga", 0.502, 0.0013, 0.0006], ["Ga", 0.6629, 0.329, 0.0011], ["Ga", 0.8322, 0.669, 0.9991], ["Ga", 0.835, 0.1681, 0.0001], ["N", 0.1646, 0.6654, 0.0139], ["N", 0.334, 0.9998, 0.0137], ["N", 0.1662, 0.1646, 0.0131], ["N", 0.3324, 0.4974, 0.0142], ["N", 0.498, 0.8338, 0.0145], ["N", 0.4971, 0.3312, 0.0132], ["N", 0.6645, 0.6642, 0.0133], ["N", 0.8318, 0.9994, 0.0137], ["N", 0.6688, 0.1665, 0.0144], ["N", 0.8319, 0.5011, 0.0127], ["N", 0.0003, 0.833, 0.0128], ["N", 0.002, 0.3358, 0.013], ["Ga", 0.166, 0.6664, 0.0553], ["Ga", 0.3335, 0.0004, 0.055], ["Ga", 0.1669, 0.1665, 0.0546], ["Ga", 0.3331, 0.4989, 0.0553], ["Ga", 0.5, 0.834, 0.0557], ["Ga", 0.499, 0.3329, 0.0548], ["Ga", 0.6662, 0.6657, 0.0549], ["Ga", 0.8334, 0.0003, 0.0551], ["Ga", 0.6672, 0.1665, 0.0555], ["Ga", 0.8335, 0.5005, 0.0547], ["Ga", 0.0, 0.8334, 0.0548], ["Ga", 0.0008, 0.334, 0.0547], ["N", 0.0, 0.5, 0.0688], ["N", 0.1667, 0.8333, 0.0688], ["N", 0.0, 0.0, 0.0688], ["N", 0.1667, 0.3333, 0.0688], ["N", 0.3333, 0.6667, 0.0688], ["N", 0.3333, 0.1667, 0.0688], ["N", 0.5, 0.5, 0.0688], ["N", 0.6667, 0.8333, 0.0688], ["N", 0.5, 0.0, 0.0688], ["N", 0.6667, 0.3333, 0.0688], ["N", 0.8333, 0.6667, 0.0688], ["N", 0.8333, 0.1667, 0.0688], ["Ga", 0.0, 0.5, 0.1105], ["Ga", 0.1667, 0.8333, 0.1105], ["Ga", 0.0, 0.0, 0.1105], ["Ga", 0.1667, 0.3333, 0.1105], ["Ga", 0.3333, 0.6667, 0.1105], ["Ga", 0.3333, 0.1667, 0.1105], ["Ga", 0.5, 0.5, 0.1105], ["Ga", 0.6667, 0.8333, 0.1105], ["Ga", 0.5, 0.0, 0.1105], ["Ga", 0.6667, 0.3333, 0.1105], ["Ga", 0.8333, 0.6667, 0.1105], ["Ga", 0.8333, 0.1667, 0.1105], ["N", 0.1667, 0.6667, 0.1241], ["N", 0.3333, 1.0, 0.1241], ["N", 0.1667, 0.1667, 0.1241], ["N", 0.3333, 0.5, 0.1241], ["N", 0.5, 0.8333, 0.1241], ["N", 0.5, 0.3333, 0.1241], ["N", 0.6667, 0.6667, 0.1241], ["N", 0.8333, 1.0, 0.1241], ["N", 0.6667, 0.1667, 0.1241], ["N", 0.8333, 0.5, 0.1241], ["N", 0.0, 0.8333, 0.1241], ["N", 1.0, 0.3333, 0.1241], ["Ga", 0.1667, 0.6667, 0.1657], ["Ga", 0.3333, 1.0, 0.1657], ["Ga", 0.1667, 0.1667, 0.1657], ["Ga", 0.3333, 0.5, 0.1657], ["Ga", 0.5, 0.8333, 0.1657], ["Ga", 0.5, 0.3333, 0.1657], ["Ga", 0.6667, 0.6667, 0.1657], ["Ga", 0.8333, 1.0, 0.1657], ["Ga", 0.6667, 0.1667, 0.1657], ["Ga", 0.8333, 0.5, 0.1657], ["Ga", 0.0, 0.8333, 0.1657], ["Ga", 1.0, 0.3333, 0.1657], ["N", 0.0, 0.5, 0.1793], ["N", 0.1667, 0.8333, 0.1793], ["N", 0.0, 0.0, 0.1793], ["N", 0.1667, 0.3333, 0.1793], ["N", 0.3333, 0.6667, 0.1793], ["N", 0.3333, 0.1667, 0.1793], ["N", 0.5, 0.5, 0.1793], ["N", 0.6667, 0.8333, 0.1793], ["N", 0.5, 0.0, 0.1793], ["N", 0.6667, 0.3333, 0.1793], ["N", 0.8333, 0.6667, 0.1793], ["N", 0.8333, 0.1667, 0.1793], ["Ga", 0.0, 0.5, 0.2209], ["Ga", 0.1667, 0.8333, 0.2209], ["Ga", 0.0, 0.0, 0.2209], ["Ga", 0.1667, 0.3333, 0.2209], ["Ga", 0.3333, 0.6667, 0.2209], ["Ga", 0.3333, 0.1667, 0.2209], ["Ga", 0.5, 0.5, 0.2209], ["Ga", 0.6667, 0.8333, 0.2209], ["Ga", 0.5, 0.0, 0.2209], ["Ga", 0.6667, 0.3333, 0.2209], ["Ga", 0.8333, 0.6667, 0.2209], ["Ga", 0.8333, 0.1667, 0.2209], ["N", 0.1667, 0.6667, 0.2346], ["N", 0.3333, 1.0, 0.2346], ["N", 0.1667, 0.1667, 0.2346], ["N", 0.3333, 0.5, 0.2346], ["N", 0.5, 0.8333, 0.2346], ["N", 0.5, 0.3333, 0.2346], ["N", 0.6667, 0.6667, 0.2346], ["N", 0.8333, 1.0, 0.2346], ["N", 0.6667, 0.1667, 0.2346], ["N", 0.8333, 0.5, 0.2346], ["N", 0.0, 0.8333, 0.2346], ["N", 1.0, 0.3333, 0.2346], ["H", 0.3333, 1.0, 0.2563], ["H", 0.1667, 0.1667, 0.2563], ["H", 0.3333, 0.5, 0.2563], ["H", 0.5, 0.8333, 0.2563], ["H", 0.6667, 0.6667, 0.2563], ["H", 0.6667, 0.1667, 0.2563], ["H", 0.8333, 0.5, 0.2563], ["H", 0.0, 0.8333, 0.2563], ["H", 1.0, 0.3333, 0.2563], ["In", 0.3244, 0.3054, 0.9349], ["In", 0.3731, 0.8829, 0.7036], ["O", 0.5521, 0.4838, 0.7899], ["O", 0.8004, 0.2041, 0.8534], ["O", 0.46, 0.2193, 0.807], ["O", 0.839, 0.9947, 0.6826], ["O", 0.6882, 0.644, 0.8474], ["Sc", 0.2611, 0.6876, 0.7737], ["O", 0.5183, 0.0232, 0.9616], ["O", 0.2485, 0.8496, 0.8018], ["Sc", 0.83, 0.3879, 0.8682], ["Sc", 0.9974, 0.156, 0.9389], ["O", 0.7901, 0.3659, 0.9094], ["O", 0.1632, 0.313, 0.9602], ["O", 0.2017, 0.5534, 0.7409], ["O", 0.7401, 0.9037, 0.749], ["O", 0.7594, 0.8278, 0.8034], ["O", 0.3292, 0.6558, 0.9633], ["O", 0.6732, 0.3367, 0.6355], ["Sc", 0.53, 0.4186, 0.828], ["O", 0.3135, 0.0772, 0.754], ["In", 0.1387, 0.8994, 0.7695], ["O", 0.315, 0.8038, 0.9132], ["O", 0.9453, 0.6786, 0.811], ["O", 0.3875, 0.8524, 0.7461], ["O", 0.1417, 0.1845, 0.9086], ["Sc", 0.1452, 0.0442, 0.8818], ["O", 0.0952, 0.5505, 0.8001], ["O", 0.9507, 0.0056, 0.8557], ["Sc", 0.6714, 0.0053, 0.6636], ["Sc", 0.4788, 0.649, 0.9396], ["O", 0.4819, 0.5085, 0.6356], ["O", 0.9989, 0.5168, 0.6362], ["O", 0.3032, 0.0523, 0.9018], ["O", 0.649, 0.0789, 0.7924], ["O", 0.4269, 0.5211, 0.8448], ["In", 0.4356, 0.8852, 0.8769], ["O", 0.6688, 0.32, 0.962], ["O", 0.8439, 0.1775, 0.9606], ["O", 0.6099, 0.8711, 0.8599], ["Sc", 0.3496, 0.9879, 0.9381], ["O", 0.0229, 0.9796, 0.7431], ["O", 0.3437, 0.6735, 0.635], ["O", 0.8341, 0.666, 0.634], ["O", 0.0046, 0.9952, 0.635], ["Sc", 0.6846, 0.17, 0.9394], ["O", 0.3323, 0.1648, 0.6373], ["O", 0.9019, 0.4136, 0.7468], ["Sc", 0.0926, 0.1552, 0.8282], ["O", 0.8063, 0.3745, 0.8096], ["O", 0.7944, 0.6766, 0.7403], ["O", 0.5234, 0.0257, 0.6382], ["Sc", 0.8247, 0.5013, 0.6535], ["O", 0.3544, 0.5444, 0.9036], ["O", 0.3336, 0.1488, 0.9593], ["Sc", 0.4436, 0.2846, 0.7652], ["O", 0.9708, 0.9898, 0.9606], ["Sc", 0.1807, 0.6746, 0.6506], ["In", 0.5091, 0.1836, 0.6628], ["In", 0.8976, 0.8073, 0.8336], ["O", 0.5128, 0.5718, 0.7341], ["O", 0.1618, 0.3114, 0.636], ["In", 0.5741, 0.9204, 0.7657], ["O", 0.665, 0.8337, 0.6368], ["O", 0.0723, 0.9901, 0.8021], ["O", 0.4743, 0.7253, 0.7889], ["Sc", 0.2121, 0.1126, 0.7214], ["Sc", 0.9115, 0.536, 0.7815], ["O", 0.1799, 0.7029, 0.6916], ["Sc", 0.1617, 0.9832, 0.6609], ["Sc", 0.1212, 0.6991, 0.8341], ["O", 0.6531, 0.7014, 0.9131], ["O", 0.8287, 0.6777, 0.9586], ["Sc", 0.9075, 0.9947, 0.777], ["O", 0.6409, 0.8109, 0.9623], ["O", 0.9905, 0.8624, 0.6854], ["Sc", 0.6387, 0.5211, 0.7112], ["In", 0.8139, 0.4994, 0.9423], ["O", 0.5096, 0.8359, 0.6842], ["Sc", 0.63, 0.1882, 0.821], ["In", 0.7351, 0.3013, 0.7203], ["Sc", 0.044, 0.5779, 0.7219], ["O", 0.3424, 0.4993, 0.6842], ["O", 0.317, 0.0293, 0.6913], ["In", 0.5451, 0.5543, 0.8836], ["O", 0.2894, 0.2947, 0.7413], ["O", 0.0022, 0.5253, 0.9594], ["In", 0.2396, 0.5153, 0.8656], ["O", 0.6924, 0.6941, 0.6858], ["O", 0.4563, 0.048, 0.8491], ["Sc", 0.7926, 0.0312, 0.8725], ["O", 0.1742, 0.8399, 0.6354], ["O", 0.0306, 0.5237, 0.8611], ["O", 0.4836, 0.3639, 0.9035], ["O", 0.119, 0.3347, 0.8431], ["Sc", 0.3164, 0.4748, 0.7253], ["O", 0.635, 0.3481, 0.8542], ["O", 0.6378, 0.1393, 0.6926], ["Sc", 0.3397, 0.345, 0.66], ["Sc", 0.8503, 0.8529, 0.7155], ["Sc", 0.4946, 0.668, 0.662], ["In", 0.9731, 0.3414, 0.816], ["Sc", 0.2949, 0.0261, 0.8254], ["O", 0.836, 0.0144, 0.9123], ["Sc", 0.7973, 0.8382, 0.9387], ["O", 0.9767, 0.1749, 0.796], ["O", 0.3136, 0.7161, 0.8489], ["O", 0.1147, 0.869, 0.8535], ["Sc", 0.0018, 0.152, 0.6579], ["Sc", 0.5606, 0.7277, 0.8287], ["O", 0.8407, 0.4921, 0.6957], ["In", 0.4962, 0.2014, 0.8841], ["O", 0.2574, 0.1627, 0.8487], ["O", 0.4727, 0.4889, 0.9598], ["O", 0.0778, 0.7004, 0.7552], ["O", 0.5649, 0.075, 0.9044], ["In", 0.6434, 0.6755, 0.7682], ["O", 0.6057, 0.356, 0.7405], ["O", 0.1678, 0.1682, 0.6827], ["O", 0.8391, 0.1514, 0.6374], ["Sc", 0.1885, 0.6698, 0.9417], ["O", 0.5119, 0.3565, 0.6836], ["O", 0.193, 0.832, 0.9609], ["Sc", 0.8308, 0.8209, 0.6561]]}, "definitions": "The barrier for holes is the channel's valence edge less the insulator's, and that for electrons is the insulator's conduction edge less the channel's. By our own rule, the glass's valence edge passes over one filled level for every 20 anions, which in oxides usually puts it 0.2 to 0.7 eV under the highest, and with nitrogen can put it further. Its conduction edge passes over up to as many empty levels that are spread over fewer than ten atoms.", "run_times": ["r²SCAN and HSE06 on the channel's crystal (4 atoms): 11 s on 16 vCPUs (Intel Xeon).", "melt, quench and vibrations of the glass with PET-MAD, 6 runs (110 atoms): 2,743 to 2,932 s each on 4 vCPUs (AMD EPYC).", "r²SCAN relaxation of the glass in the DFT code, 6 runs (110 atoms): 139 to 456 s each on 16 vCPUs (AMD EPYC, Intel Xeon).", "levels of the glass in the DFT code, once with HSE06 and twice with dielectric-dependent PBE0, 6 runs (110 atoms): 276 to 1,005 s each on 16 vCPUs (AMD EPYC, Intel Xeon).", "melt and quench of the insulator on the channel with PET-MAD, 10 runs (292 atoms): 1,106 to 3,552 s each on 16 vCPUs (AMD EPYC).", "r²SCAN relaxation of the stack in the DFT code, 10 runs (382 atoms): 344 to 831 s each on 16 vCPUs (AMD EPYC)."]}